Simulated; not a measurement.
{"formula": "UVCl6", "space_group": "C2/m", "property": "electric field gradients and quadrupole couplings", "method": {"name": "r²SCAN+U+rVV10 (U = 1 eV on V)", "program": "dft", "known_error": "In our tests on 74 crystals, none a known magnet or with a U, 83 quadrupole couplings lay typically 10% from the measured ones, but small ones can be far off, and in four salts with nearly degenerate d orbitals Fe's Mössbauer splittings were mostly 1.6 to 3 times too large."}, "notes": ["The gradients are for atoms at rest. Vzz is the tensor's principal value of largest size. A coupling is the size of eQVzz/h, for the isotope's tabulated quadrupole moment Q (Stone, IAEA, INDC(NDS)-0833, 2021). A site's number counts its element's sites in the structure's order.", "Spin–orbit coupling is left out, which can move the gradients at and beside U. In our tests it moved some heavy elements' by next to nothing, and Bi's in Bi₂Se₃ by over half.", "The gradients are those of the magnetic state, whose order, uneven filling of the orbitals or slight distortion can give a site a gradient or an asymmetry that the structure's symmetry forbids. Where it makes a site's atoms differ, the largest is given. An NQR line leaves out the hyperfine field of that order, which would split it.", "The remaining notes are on the crystal's structure and ground state.", "A partly filled 5f shell has several states in r²SCAN, and a calculation can end in one that is up to 0.1 eV per atom above the lowest, with another gap and another ranking of the magnetic orders. In our tests against measurement, r²SCAN bound uranium's fluorides and chlorides too strongly, by 0.06 to 0.24 eV per atom, and most at its highest valences.", "The ground state's moments on uranium are the spins alone, without the orbital moments that spin–orbit coupling brings. The real moments on uranium, and their order, may be quite different, or they may vanish.", "r²SCAN puts the filled 5f levels of uranium too high and the empty ones too low, so the real gap may be much wider than r²SCAN's, as it was by 1.5 to 2 eV in our tests of three dioxides.", "r²SCAN+U+rVV10 can choose the wrong magnetic order, or give one to a crystal that really has none."], "caution": "The crystal's structure or ground state is in some doubt; see the notes after the results.", "structure": {"cell": {"a": 6.334, "b": 10.928, "c": 6.311, "beta": 107.88}, "sites": [["U", "2a", 0, 0, 0], ["V", "2d", 0, 0.5, 0.5], ["Cl", "4i", 0.2559, 0, 0.74], ["Cl", "8j", 0.2341, 0.3396, 0.7381]], "relaxed_in": "r²SCAN+U+rVV10 (U = 1 eV on V)", "starting_structure": "a calculated one from the Alexandria database"}, "values": {"sites": {"U": {"Vzz_1e21_V_per_m2": null}, "V": {"Vzz_1e21_V_per_m2": -0.44, "asymmetry": 0.56, "isotope": "51V", "quadrupole_coupling_size_MHz": 0.549, "highest_NQR_line_MHz": 0.114}, "Cl1": {"Vzz_1e21_V_per_m2": 10.1, "asymmetry": 0.01, "Vzz_axis": "along its bonds to U and V", "isotope": "35Cl", "quadrupole_coupling_size_MHz": 20.0, "highest_NQR_line_MHz": 10.0}, "Cl2": {"Vzz_1e21_V_per_m2": -5.98, "asymmetry": 0.6, "Vzz_axis": "at 90° to its shortest bond (to V)", "isotope": "35Cl", "quadrupole_coupling_size_MHz": 11.8, "highest_NQR_line_MHz": 6.26}}}, "ground_state": {"method": "r²SCAN+U+rVV10", "program": "dft", "energy_above_hull_meV_per_atom": 49, "magnetic_order": "antiferromagnetic", "kind_of_order_is_decided_in_this_method": false}, "notes_on_the_results": {"notes": ["In 10²¹ V/m², Vzz comes out as +15.4 (asymmetry 0.45) at U. That isn't given as a value, since the f shell may be partly filled, and this calculation can't be relied on for which of its orbitals are filled.", "By Löwdin's projections, Cl1's p orbital along the axis of Vzz holds 1.69 electrons, and the two across it 1.87 each on average; Cl2's p orbital along the axis of Vzz holds 1.85 electrons, and the two across it 1.75 each on average. These counts move charge from anions to cations, so they compare only between sites with like neighbours, and to about 0.03 electron. In our tests an imbalance of under 0.2 electron followed the gradient poorly.", "The remaining notes are on the crystal's structure and ground state.", "The magnetic order is undecided, since the lowest states are too close to rank with confidence.", "The gap depends on the order: in r²SCAN+U+rVV10 and on the same k-points, another state, with a net moment of 5.0 μB per formula unit, has a gap that is 0.09 eV narrower."]}, "run_times": {"this_property": ["r²SCAN+U+rVV10 single point with electric field gradients (16 atoms, 96 k-points, spin-polarised): 7.3 min on 16 vCPUs (Intel Xeon).", "r²SCAN+U+rVV10 single point (16 atoms, 96 k-points, spin-polarised): 4.5 min on 16 vCPUs (Intel Xeon).", "Together these used 3.1 vCPU-hours."]}}